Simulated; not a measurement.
{"formula": "AgPb2Br5", "space_group": "C2/c", "property": "infrared spectrum", "method": {"name": "r²SCAN+rVV10, from the harmonic vibrations at Γ and the Born charges, with the response to a field in r²SCAN", "program": "dft", "known_error": "In our tests of r²SCAN on 200 measured infrared and Raman lines of 41 crystals, half of the frequencies were within 1.6% and nine in ten within 7%, soft ones worst, but no intensity was compared with a measurement."}, "notes": ["By symmetry, the optical modes are 10Ag + 11Bg, seen in Raman spectra alone; and 12Au + 12Bu, seen in infrared spectra alone.", "Only a few kinds of bond are examined in naming a mode's motion, so it may also stretch others.", "The lines are at their harmonic, transverse frequencies. Stability away from Γ wasn't calculated. Intensities are areas, averaged over directions and for a mole of the formula as it's written. A relative one has the largest as 100, and is null where symmetry forbids the line. Brackets give the direction of the field that is absorbed. Only the main shares of the kinetic energy are given.", "The values leave out spin–orbit coupling.", "The remaining notes are on the crystal's structure and ground state.", "r²SCAN+rVV10 puts Cu's and Ag's filled d levels too high, so such a compound's gap is typically 1 to 2 eV too narrow, and can close.", "With spin–orbit coupling a gap in r²SCAN+rVV10 is usually too narrow, so it needn't be nearer the real one than the gap without."], "caution": "Some of these results are doubtful; see the notes after them.", "values": {"infrared_active_lines": 24, "strongest_line_cm-1": 61, "its_intensity_km_per_mol": 232, "total_intensity_km_per_mol": 1181, "highest_polar_longitudinal_frequency_cm-1": 155, "lines": [{"frequency_cm-1": 26, "symmetry": "Au (∥ b)", "relative_intensity": 0, "raman_active": false, "kinetic_energy": "Ag 68%, Br 22%"}, {"frequency_cm-1": 27, "symmetry": "Bu (⊥ b)", "relative_intensity": 37, "raman_active": false, "kinetic_energy": "Pb 59%, Br 28%"}, {"frequency_cm-1": 30, "symmetry": "Bg", "relative_intensity": null, "raman_active": true, "kinetic_energy": "Pb 90%"}, {"frequency_cm-1": 32, "symmetry": "Au (∥ b)", "relative_intensity": 1, "raman_active": false, "kinetic_energy": "Pb 88%"}, {"frequency_cm-1": 34, "symmetry": "Ag", "relative_intensity": null, "raman_active": true, "kinetic_energy": "Pb 96%"}, {"frequency_cm-1": 36, "symmetry": "Bu (⊥ b)", "relative_intensity": 25, "raman_active": false, "kinetic_energy": "Ag 48%, Br 40%"}, {"frequency_cm-1": 36, "symmetry": "Bg", "relative_intensity": null, "raman_active": true, "kinetic_energy": "Pb 97%"}, {"frequency_cm-1": 44, "symmetry": "Au (∥ b)", "relative_intensity": 6, "raman_active": false, "kinetic_energy": "Br 52%, Ag 24%, Pb 24%"}, {"frequency_cm-1": 44, "symmetry": "Bu (⊥ b)", "relative_intensity": 81, "raman_active": false, "kinetic_energy": "Br 46%, Pb 28%, Ag 25%", "motion": "stretches Pb–Br"}, {"frequency_cm-1": 47, "symmetry": "Bu (⊥ b)", "relative_intensity": 45, "raman_active": false, "kinetic_energy": "Br 35%, Pb 34%, Ag 31%"}, {"frequency_cm-1": 49, "symmetry": "Bg", "relative_intensity": null, "raman_active": true, "kinetic_energy": "Br 67%, Pb 33%"}, {"frequency_cm-1": 49, "symmetry": "Au (∥ b)", "relative_intensity": 0, "raman_active": false, "kinetic_energy": "Ag 51%, Br 42%"}, {"frequency_cm-1": 54, "symmetry": "Ag", "relative_intensity": null, "raman_active": true, "kinetic_energy": "Pb 54%, Br 46%"}, {"frequency_cm-1": 58, "symmetry": "Au (∥ b)", "relative_intensity": 87, "raman_active": false, "kinetic_energy": "Br 62%, Pb 37%", "motion": "stretches Pb–Br"}, {"frequency_cm-1": 60, "symmetry": "Bg", "relative_intensity": null, "raman_active": true, "kinetic_energy": "Br 60%, Pb 40%"}, {"frequency_cm-1": 61, "symmetry": "Bu (⊥ b)", "relative_intensity": 100, "raman_active": false, "kinetic_energy": "Br 43%, Pb 28%, Ag 28%", "motion": "stretches Pb–Br"}, {"frequency_cm-1": 66, "symmetry": "Ag", "relative_intensity": null, "raman_active": true, "kinetic_energy": "Pb 51%, Br 49%"}, {"frequency_cm-1": 71, "symmetry": "Ag", "relative_intensity": null, "raman_active": true, "kinetic_energy": "Br 61%, Pb 39%"}, {"frequency_cm-1": 71, "symmetry": "Bg", "relative_intensity": null, "raman_active": true, "kinetic_energy": "Br 84%, Pb 16%"}, {"frequency_cm-1": 77, "symmetry": "Bu (⊥ b)", "relative_intensity": 14, "raman_active": false, "kinetic_energy": "Ag 54%, Pb 24%, Br 22%"}, {"frequency_cm-1": 78, "symmetry": "Au (∥ b)", "relative_intensity": 0, "raman_active": false, "kinetic_energy": "Ag 51%, Br 47%", "motion": "stretches Ag–Br and Pb–Br"}, {"frequency_cm-1": 83, "symmetry": "Ag", "relative_intensity": null, "raman_active": true, "kinetic_energy": "Br 65%, Pb 35%"}, {"frequency_cm-1": 85, "symmetry": "Bu (⊥ b)", "relative_intensity": 28, "raman_active": false, "kinetic_energy": "Br 79%, Ag 20%", "motion": "stretches Ag–Br and Pb–Br"}, {"frequency_cm-1": 87, "symmetry": "Ag", "relative_intensity": null, "raman_active": true, "kinetic_energy": "Br 86%"}, {"frequency_cm-1": 87, "symmetry": "Au (∥ b)", "relative_intensity": 9, "raman_active": false, "kinetic_energy": "Pb 59%, Br 35%", "motion": "stretches Pb–Br"}, {"frequency_cm-1": 88, "symmetry": "Bu (⊥ b)", "relative_intensity": 2, "raman_active": false, "kinetic_energy": "Br 81%, Pb 16%", "motion": "stretches Pb–Br"}, {"frequency_cm-1": 89, "symmetry": "Bg", "relative_intensity": null, "raman_active": true, "kinetic_energy": "Br 85%, Pb 15%"}, {"frequency_cm-1": 90, "symmetry": "Au (∥ b)", "relative_intensity": 20, "raman_active": false, "kinetic_energy": "Br 89%", "motion": "stretches Pb–Br"}, {"frequency_cm-1": 91, "symmetry": "Ag", "relative_intensity": null, "raman_active": true, "kinetic_energy": "Br 98%", "motion": "stretches Pb–Br"}, {"frequency_cm-1": 93, "symmetry": "Ag", "relative_intensity": null, "raman_active": true, "kinetic_energy": "Br 100%", "motion": "stretches Pb–Br"}, {"frequency_cm-1": 104, "symmetry": "Au (∥ b)", "relative_intensity": 6, "raman_active": false, "kinetic_energy": "Br 51%, Ag 37%", "motion": "stretches Ag–Br and Pb–Br"}, {"frequency_cm-1": 104, "symmetry": "Bg", "relative_intensity": null, "raman_active": true, "kinetic_energy": "Br 98%", "motion": "stretches Pb–Br"}, {"frequency_cm-1": 106, "symmetry": "Bu (⊥ b)", "relative_intensity": 0, "raman_active": false, "kinetic_energy": "Br 73%, Ag 25%", "motion": "stretches Ag–Br and Pb–Br"}, {"frequency_cm-1": 106, "symmetry": "Bg", "relative_intensity": null, "raman_active": true, "kinetic_energy": "Br 95%", "motion": "stretches Pb–Br"}, {"frequency_cm-1": 111, "symmetry": "Au (∥ b)", "relative_intensity": 3, "raman_active": false, "kinetic_energy": "Br 76%, Ag 22%", "motion": "stretches Ag–Br"}, {"frequency_cm-1": 114, "symmetry": "Bu (⊥ b)", "relative_intensity": 16, "raman_active": false, "kinetic_energy": "Br 94%", "motion": "stretches Pb–Br"}, {"frequency_cm-1": 115, "symmetry": "Bg", "relative_intensity": null, "raman_active": true, "kinetic_energy": "Br 99%", "motion": "stretches Pb–Br"}, {"frequency_cm-1": 123, "symmetry": "Ag", "relative_intensity": null, "raman_active": true, "kinetic_energy": "Br 95%", "motion": "stretches Pb–Br"}, {"frequency_cm-1": 124, "symmetry": "Ag", "relative_intensity": null, "raman_active": true, "kinetic_energy": "Br 96%"}, {"frequency_cm-1": 130, "symmetry": "Au (∥ b)", "relative_intensity": 0, "raman_active": false, "kinetic_energy": "Br 79%, Ag 20%", "motion": "stretches Ag–Br"}, {"frequency_cm-1": 132, "symmetry": "Bg", "relative_intensity": null, "raman_active": true, "kinetic_energy": "Br 99%"}, {"frequency_cm-1": 132, "symmetry": "Bu (⊥ b)", "relative_intensity": 3, "raman_active": false, "kinetic_energy": "Br 95%", "motion": "stretches Pb–Br"}, {"frequency_cm-1": 137, "symmetry": "Au (∥ b)", "relative_intensity": 18, "raman_active": false, "kinetic_energy": "Br 95%", "motion": "stretches Pb–Br"}, {"frequency_cm-1": 139, "symmetry": "Bg", "relative_intensity": null, "raman_active": true, "kinetic_energy": "Br 99%"}, {"frequency_cm-1": 139, "symmetry": "Bu (⊥ b)", "relative_intensity": 6, "raman_active": false, "kinetic_energy": "Br 76%, Ag 23%", "motion": "stretches Ag–Br"}]}, "structure": {"cell": {"a": 16.569, "b": 7.035, "c": 7.978, "beta": 96.23}, "sites": [["Ag", "4c", 0.25, 0.25, 0], ["Pb", "8f", 0.1041, 0.231, 0.566], ["Br", "4e", 0, 0.0761, 0.25], ["Br", "8f", 0.0873, 0.3811, 0.9235], ["Br", "8f", 0.2212, 0.0876, 0.3176]], "relaxed_in": "r²SCAN+rVV10", "starting_structure": "a measured one from the Crystallography Open Database"}, "ground_state": {"method": "r²SCAN+rVV10", "program": "dft", "energy_above_hull_meV_per_atom": 0, "magnetic_order": "none"}, "notes_on_the_results": {"notes": ["The second strongest line, at 58 cm⁻¹, is 87% as strong as the strongest, so a small error could make them change places.", "The Born charges, as means over directions and each element's atoms, are 1.47 for Ag, 3.87 for Pb and −1.84 for Br. A line's dipole needn't follow from the mean Born charges, since their principal values run from −2.85 to −0.91 for Br."]}, "run_times": {"this_property": ["r²SCAN+rVV10 finite-difference Γ-point phonons with their ground state (16 atoms, 36 k-points): 2.1 min on 16 vCPUs (AMD EPYC).", "r²SCAN DFPT permittivity and Born charges with their ground state (16 atoms, 36 k-points, further k-points of its own for the field's response): 25 s on 16 vCPUs (AMD EPYC).", "Together these used 40 vCPU-minutes."]}}